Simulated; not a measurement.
{"formula": "PbSe", "space_group": "Cmcm", "property": "Seebeck coefficient against doping and temperature", "of": {"carriers": "electrons"}, "method": {"name": "Boltzmann equation at a constant relaxation time, on HSE06's bands with spin–orbit coupling, as our own script fitted them to its levels and r²SCAN's", "program": "The DFT code and BoltzTraP2 26.3.1", "known_error": "In our tests on 16 doped crystals with gaps under 1 eV in r²SCAN, it missed 66 measured coefficients by 20 μV/K in the median, and nine in ten by under 70."}, "notes": ["BoltzTraP2 interpolated the bands from 565 k-points that symmetry leaves distinct, and misses further points near the edges by about 1 meV.", "Each mass is that of one parabolic band with as many electrons and the same conductivity or Seebeck coefficient. Those are of the electrons alone, and count the undoped crystal's own among them.", "The values without an axis are for grains of all orientations side by side.", "While one sign of carrier conducts, the coefficient depends on how the relaxation time changes with energy, and not on its length. The second set of values has scattering in proportion to the density of states, which in doped crystals missed measurements by more, nearly always falling short, and sometimes had the wrong sign.", "Doping only moves the Fermi level in the static crystal's bands, which is crude at 10²¹ per cm³. Phonon drag and polarons are left out, and whether the crystal can be so doped or so heated isn't calculated.", "The remaining notes are on the crystal's structure and ground state.", "A real form can lie above another if it is made at high pressure or temperature. DFT can also misrank two forms, as r²SCAN puts rutile above anatase, and hcp Co above bcc.", "Without spin–orbit coupling, the gap in r²SCAN+rVV10 of a compound of Pb, Bi or Po can be far wider than the real one, as it is in PbTe and Bi₂Te₃.", "With spin–orbit coupling a gap in r²SCAN+rVV10 is usually too narrow, so it needn't be nearer the real one than the gap without."], "caution": "Some of these results are doubtful; see the notes after them.", "structure": {"cell": {"a": 4.276, "b": 11.998, "c": 4.431}, "sites": [["Pb", "4c", 0, 0.1284, 0.25], ["Se", "4c", 0, 0.3624, 0.25]], "relaxed_in": "r²SCAN+rVV10", "starting_structure": "a calculated one from the Materials Project"}, "values": {"net_doping_per_cm3": [1e+18, 1e+19, 1e+20, 1e+21], "seebeck_coefficient_microvolt_per_K": {"300 K": [-432, -244, -116, -45], "600 K": [-570, -376, -204, -81], "900 K": [-473, -448, -264, -109]}, "seebeck_coefficient_with_scattering_by_density_of_states_microvolt_per_K": {"300 K": [-348, -162, -37, -17], "600 K": [-462, -268, -106, -44], "900 K": [-400, -342, -166, -70]}, "seebeck_coefficient_by_axis_microvolt_per_K": {"a": {"300 K": [-418, -228, -93, -34], "600 K": [-540, -346, -176, -71], "900 K": [-250, -417, -239, -107]}, "b": {"300 K": [-470, -285, -157, -56], "600 K": [-628, -432, -249, -93], "900 K": [-665, -494, -300, -119]}, "c": {"300 K": [-422, -234, -97, -28], "600 K": [-541, -346, -172, -60], "900 K": [-416, -412, -229, -90]}}, "conductivity_over_relaxation_time_1e18_per_ohm_m_s": {"300 K": [0.13, 1.2, 10, 80], "600 K": [0.1, 1.0, 9.6, 78], "900 K": [0.12, 0.92, 8.9, 76]}, "conductivity_over_relaxation_time_by_axis_1e18_per_ohm_m_s": {"a": {"300 K": [0.1, 0.99, 7.0, 37], "600 K": [0.071, 0.7, 5.9, 36], "900 K": [0.083, 0.55, 5.0, 35]}, "b": {"300 K": [0.085, 0.86, 10, 140], "600 K": [0.11, 1.1, 12, 140], "900 K": [0.14, 1.2, 12, 130]}, "c": {"300 K": [0.19, 1.9, 14, 63], "600 K": [0.14, 1.3, 11, 62], "900 K": [0.14, 1.0, 9.4, 59]}}, "undoped_seebeck_coefficient_microvolt_per_K": {"600 K": 88, "900 K": 27}, "undoped_seebeck_coefficient_with_scattering_by_density_of_states_microvolt_per_K": {"600 K": 14, "900 K": -1}, "undoped_seebeck_coefficient_by_axis_microvolt_per_K": {"a": {"600 K": 465, "900 K": 355}, "b": {"600 K": -822, "900 K": -647}, "c": {"600 K": 106, "900 K": 104}}, "undoped_conductivity_over_relaxation_time_1e18_per_ohm_m_s": {"600 K": 0.0021, "900 K": 0.075}, "undoped_conductivity_over_relaxation_time_by_axis_1e18_per_ohm_m_s": {"a": {"600 K": 0.0025, "900 K": 0.082}, "b": {"600 K": 0.0011, "900 K": 0.05}, "c": {"600 K": 0.0028, "900 K": 0.092}}, "undoped_carriers_of_each_sign_per_cm3": {"600 K": 9200000000000000.0, "900 K": 3.9e+17}, "fermi_level_above_the_conduction_band_bottom_eV": {"300 K": [-0.06, 0.01, 0.1, 0.31], "600 K": [-0.19, -0.07, 0.07, 0.3], "900 K": [-0.35, -0.18, 0.01, 0.29]}, "conductivity_mass_in_electron_masses": {"300 K": [0.22, 0.23, 0.27, 0.35], "600 K": [0.27, 0.27, 0.29, 0.36], "900 K": [0.3, 0.31, 0.32, 0.37]}, "seebeck_mass_in_electron_masses": {"300 K": [0.62, 0.65, 0.93, 1.5], "600 K": [0.91, 0.93, 1.1, 1.4], "900 K": [1.1, 1.1, 1.2, 1.3]}, "highest_power_factor_over_relaxation_time_1e10_W_per_m_K2_s": {"300 K": 16, "600 K": 54, "900 K": 94}, "doping_at_that_power_factor_per_cm3": {"300 K": 3e+20, "600 K": 6e+20, "900 K": 6e+20}, "seebeck_coefficient_at_that_power_factor_microvolt_per_K": {"300 K": -80, "600 K": -107, "900 K": -137}, "with_a_coefficient_of_at_least_100_microvolt_per_K": {"highest_power_factor_over_relaxation_time_1e10_W_per_m_K2_s": {"300 K": 15}, "doping_at_that_power_factor_per_cm3": {"300 K": 2e+20}, "seebeck_coefficient_at_that_power_factor_microvolt_per_K": {"300 K": -101}}, "gap_of_these_bands_eV": 0.88}, "ground_state": {"method": "r²SCAN+rVV10", "program": "dft", "energy_above_hull_meV_per_atom": 35, "magnetic_order": "none"}, "notes_on_the_results": {"notes": ["The bands are r²SCAN's, corrected by a fit to HSE06's own levels at 54 k-points. Near the edges the fit misses a point that is left out of it by about 3 meV, on average.", "The bands have a gap of 0.88 eV, against a gap of 0.73 eV in r²SCAN with spin–orbit coupling.", "Within 0.3 eV of their bottom, the conduction bands have minima at a point near k = (0.42, 1, 0) (2 valleys), at a point near k = (0, 1, 0.37) (2 valleys, 0.01 eV higher), at a point near k = (0.43, 0.01, 0) (2 valleys, 0.08 eV higher) and at a point near k = (0.09, 0.99, 0.5) (2 valleys, 0.26 eV higher). Here k is in the reciprocal axes of the conventional cell. Valleys with a barrier of under 15 meV between them count as one.", "The undoped crystal's own electrons and holes change the coefficient by 10 μV/K or more up to 10¹⁸ per cm³ at 900 K, and the second set's often at heavier doping and lower temperature too. Those values hang on the gap, and on giving electrons and holes the same relaxation time.", "The undoped values hang on the gap, and the coefficient above all on the assumption that electrons and holes have the same relaxation time. At 900 K the two sets disagree even in its sign, so the bands alone don't settle it. At 600 K they hold only for a perfect crystal, since a real one's defects can outnumber so few carriers. At 300 K the gap is too wide for the sums to give them.", "The highest power factor is sought among the dopings of 10¹⁷ to 10²¹ per cm³ that give the coefficient the carriers' own sign, and leave the Fermi level within 0.5 eV of the gap. At 300 K its coefficient is under 100 μV/K in size, so the carriers' own conduction of heat would leave a poor thermoelectric.", "The remaining notes are on the crystal's structure and ground state.", "The crystal lies 35 meV per atom above another structure of this formula, a measured one (COD 9011360) in space group Fm-3m."]}, "run_times": {"this_property": ["r²SCAN single point, 2 runs (4 atoms): 4 s (72 k-points) and 9 s (420 k-points) on 4 vCPUs (Intel Xeon 6975P-C).", "r²SCAN single point with band energies, 2 runs (4 atoms, 72 k-points): 5 s (bands at 40 k-points) and 11 s (bands at 104 k-points) on 4 vCPUs (Intel Xeon 6975P-C).", "r²SCAN+SOC single point with band energies, 5 runs (4 atoms, 72 k-points): from 5 s (bands at 80 k-points) to 11 s (bands at 136 k-points) on 16 vCPUs (AMD EPYC), summing to 41 s.", "r²SCAN+SOC single point with band energies (4 atoms, 72 k-points, bands at 18 k-points): 12 s on 4 vCPUs (Intel Xeon 6975P-C).", "Gaussian-process model of a hybrid's correction to the bands, 3 runs: 1 to 2 s each on 4 vCPUs (Intel Xeon), summing to 4 s.", "HSE06+SOC single point with band energies, 2 runs (4 atoms, 75 k-points, light settings): 48 s (bands at 20 k-points) and 62 s (bands at 16 k-points) on 16 vCPUs.", "BoltzTraP2, band interpolation and Boltzmann transport (4 atoms, 5 bands, 565 irreducible k-points): 6 s on 4 vCPUs (Intel Xeon).", "BoltzTraP2, band interpolation and search for valleys (4 atoms, 5 bands, 565 irreducible k-points): 5 s on 4 vCPUs (Intel Xeon).", "Together these used 44 vCPU-minutes."]}}